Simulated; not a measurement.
{"formula": "La2Ni3Ga", "space_group": "P6_3/mmc", "property": "plasma frequency and Fermi velocity", "method": {"name": "r²SCAN", "program": "The DFT code and BoltzTraP2 26.3.1", "known_error": "In our tests on 28 metals, its plasma frequencies missed the measured ones by 13% in the median and were mostly too high, most of all in the magnets Fe and FeSn, at 1.7 and 2.6 times the measured."}, "notes": ["BoltzTraP2 interpolated the bands from 208 irreducible k-points. The sums over the Fermi surface are at 300 K, without spin–orbit coupling. The plasma frequency is Drude's, unscreened. All electrons are taken to have one mean free path λ, which isn't calculated. Correlations that make electrons heavier are left out.", "These are the figures of the magnetic order that is given, and can change much with that order."], "caution": "The crystal's structure or ground state is in some doubt; see the notes after the results.", "structure": {"cell": {"a": 4.133, "c": 16.426}, "sites": [["La", "4e", 0, 0, 0.1194], ["Ni", "2c", "1/3", "2/3", 0.25], ["Ni", "4f", "1/3", "2/3", 0.5012], ["Ga", "2d", "1/3", "2/3", 0.75]], "relaxed_in": "r²SCAN", "starting_structure": "a calculated one from the Alexandria database"}, "values": {"plasma_frequency_eV": 3.4, "rms_fermi_velocity_1e5_m_per_s": 3.41, "resistivity_times_mean_free_path_1e-16_ohm_m2": 16.8, "lowest_plasma_frequency_eV": 2.87, "highest_plasma_frequency_eV": 3.64, "resistivity_times_mean_free_path_along_best_axis_1e-16_ohm_m2": 14.2, "resistivity_times_mean_free_path_along_worst_axis_1e-16_ohm_m2": 26.6, "spin_polarisation_of_current_percent": 19}, "ground_state": {"method": "r²SCAN", "program": "dft", "energy_above_hull_meV_per_atom": 57, "magnetic_order": "ferromagnetic", "kind_of_order_is_decided_in_this_method": false}, "notes_on_the_results": {"notes": ["The plasma frequency is 3.64 eV in the ab plane and 2.87 along c, with a root mean square of 3.40.", "The resistivity times λ is 14.2 × 10⁻¹⁶ Ω m² in the ab plane and 26.6 along c, with a harmonic mean of 16.8.", "The mean plasma frequency is 2.62 eV for the majority spin and 2.17 eV for the minority spin, which add in squares. In these sums the two spins have 0.32 and 0.45 states per eV and atom, with root-mean-square velocities of 4.05 and 2.86 × 10⁵ m/s. With one relaxation time, the current's spin polarisation is 19%, in favour of the majority spin.", "The remaining notes are on the crystal's structure and ground state.", "The magnetic order is undecided, since the lowest states are too close to rank with confidence. DFT often gives a metal weak moments that the real one lacks, so this one's may not be real."]}, "run_times": {"this_property": ["r²SCAN single point with band energies, 5 runs (12 atoms, 432 k-points, spin-polarised): from 20 s (bands at 32 k-points) to 55 s (bands at 320 k-points) on 16 vCPUs (AMD EPYC), summing to 3.1 min.", "BoltzTraP2, band interpolation and Boltzmann transport, 3 runs (12 atoms): from 7 s (16 bands, 32 irreducible k-points) to 8 s (18 bands, 208 irreducible k-points) on 4 vCPUs (AMD EPYC), summing to 22 s.", "Together these used 52 vCPU-minutes."]}}